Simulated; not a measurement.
{"fragment": "SiH3SiH2", "formula": "Si2H5", "covered_by": "Me-amd*, 4 in the cell, or 2.4 a nm²", "abbreviations": {"Me-amd": "N,N'-dimethylacetamidinate, C4H9N2"}, "face": "Ru(10-15)", "about": "Part of a network of reactions for the thermal atomic layer deposition of Ru on itself. The slab was cut from the crystal at rev-vdW-DF2's lattice (a = 2.711, c = 4.276 Å), and is 7.2 Å thick, with its lowest 50% of atoms held. It has narrow (0001) terraces, between steps of both close-packed sorts. In rev-vdW-DF2's tests of this slab with Cl, CO and an adatom, a finer k-mesh than the energies' moved an energy of adsorption by up to 0.01 eV (0.6%), a wider cell (where the site was the same) by 0.01 eV (0.6%), and more held layers by 0.13 eV (7.0%), where the percentages are of those energies' mean size.", "method": "Plane-wave PAW DFT in our DFT code. rev-vdW-DF2 made the structures and vibrations, from starts that learned potentials proposed, and r²SCAN+rVV10, optB88-vdW and RPBE are single points on those structures. optB88-vdW is close kin to rev-vdW-DF2, so their agreement shows little. RPBE has no dispersion, so it binds large fragments too weakly, to the slab and to each other. A star marks what is adsorbed. Energies are electronic, with no zero-point energy unless they say so. PET-MAD ran with D3 dispersion. The slab is Ru100, with its lowest 50 atoms held, in a cell of 1.69 nm² by 25 Å, with a dipole correction. Its k-mesh is 2×2 shifted for structures and 2×2 shifted for energies, which are extrapolated from a Gaussian smearing of 0.2 eV. Each energy had a search for lower electronic states. rev-vdW-DF2's also tested for a magnet, and the other methods have spin only where it found one. In a bond or a structure the slab's atoms are marked (s) and the layer's (l), and z is from the slab's highest atom under the layer alone. Atoms count as bonded within 1.22 times the sum of their covalent radii plus 0.1 Å, and hollows of different stacking aren't told apart. Wavenumbers are with the slab held still, so by the reduced mass the stretch of a bond to one of its atoms is too low, by up to about half where that atom is much the lighter. The layer is held still too, so the stretch of a heavy atom's bond to one of its light atoms can be several times too low. The layer's copies are spectators, and whatever the equation names is added to them. Every structure has that same count, which stay whole on the slab but are arranged anew, and its energy is taken against the layer alone, as its own search arranged it, which needn't be the lowest way. What is added can squeeze the spectators into the rest of a small cell, which can cost more than on a wide face at this coverage. Only a metal atom that is added, bare or in a complex, may bond to spectators, and not if one of its ligands is their like. Any other bond to one counts as another species, and so as another step. Whether such a layer would form, or last at a process's temperature, isn't tested here.", "the_layer_alone_in_rev-vdW-DF2": {"copies_by_their_bonds": {"N to 1 Ru (×2)": 4}}, "known_errors": ["Against 9 binding energies of H, O and small molecules on Ru, Rh and Ir, derived from measurements, the mean absolute error was 0.33 eV (29% of the mean size) in rev-vdW-DF2, 0.49 (43%) in r²SCAN+rVV10, 0.33 (29%) in optB88-vdW and 0.29 (25%) in RPBE. In rev-vdW-DF2, all of them were too strong. RPBE's error is mostly that of NH₃ and two alkanes, which it binds too weakly or not at all. In rev-vdW-DF2, 7 differences between them of over 0.2 eV (0.61 on average) were 25% off, and 100% had the right sign. So rev-vdW-DF2 missed our pass mark (0.2 eV and 25%, with differences under 50% off and 85% right in sign). Trends between faces are barely tested. No measured case had a halogen, a precursor or a large ligand, or was on Mo or a compound.", "That check is of clean faces. Among spectators only two values were checked, water's binding among O on Ru and CO's barrier to burning among O on Rh (with 0.44 of a layer, against the measured 0.5), and the mean absolute error was 0.18 eV (20% of the mean size) in rev-vdW-DF2, 0.33 (37%) in r²SCAN+rVV10, 0.18 (21%) in optB88-vdW and 0.27 (30%) in RPBE. These are too few for a pass.", "A lower arrangement may exist. A fragment that is no step's reactant has seldom had such a start.", "Of 161 random states and tops on covered faces, a search twice as long from another seed found one lower by over 0.1 eV for 29 (18%), by 1.12 eV at most, and only a higher one for 25. It found one for 1 of the 2 that had none.", "In 14 random cases with no spin in the narrower cells, VASP's r²SCAN+rVV10 gave the saddles' heights over their two ends within 0.008 eV of this program's on average (1.0% of their mean size), and 0.04 eV at worst."], "search": "The learned potential PET-MAD relaxed 66 starts, and then 32 changes to the lowest. Some were set aside, as it broke up (24 starts). Another learned potential relaxed the lowest again. DFT relaxed 4 of the proposed structures.", "reaction": "2 SiH4(g) → SiH3SiH2* + 1.5 H2(g)", "its_energy_eV": {"covered": {"rev-vdW-DF2": -3.84, "r²SCAN+rVV10": -4.47, "optB88-vdW": -3.4, "RPBE": -1.32, "range": "3.15 eV, 97% of their mean size (1.07 eV without RPBE)", "signs": "agree"}, "clean": {"rev-vdW-DF2": -4.1, "r²SCAN+rVV10": -4.65, "optB88-vdW": -3.73, "RPBE": -2.91}}, "rise_from_the_clean_face_eV": {"rev-vdW-DF2": 0.26, "r²SCAN+rVV10": 0.17, "optB88-vdW": 0.33, "RPBE": 1.59, "range": "1.42 eV, 242% of their mean size (0.16 eV without RPBE)", "signs": "agree"}, "in_rev-vdW-DF2": {"bonded": "Si to 3 Ru (×2); H to 1 Ru (×3)", "bonded_on_the_clean_face": "Si to 3 Ru (×2); H to 1 Ru (×3)", "bonds_to_the_slab_Å": {"Si1–Ru(s)": [2.32, 2.39, 2.43], "H3–Ru(s)": [1.74], "Si4–Ru(s)": [2.33, 2.38, 2.4], "H5–Ru(s)": [1.7], "H7–Ru(s)": [1.73]}, "own_bonds_Å": {"Si1–H2": 1.51, "Si1–H3": 1.76, "Si1–Si4": 2.9, "Si4–H5": 1.79, "Si4–H6": 1.51, "Si4–H7": 1.76}, "bader_charge_e": 0.3, "bader_charges_e": {"Si1": 1.29, "H2": -0.65, "H3": -0.45, "Si4": 1.56, "H5": -0.36, "H6": -0.65, "H7": -0.44}, "work_function_eV": {"the_layer_alone": 2.95, "with_it": 2.88}, "wavenumbers_cm-1": "179 198 215 258 337 360 367 396 446 525 564 573 605 867 959 971 1562 1592 1717 2033 2053", "to_the_nearest_spectators_Å": ["H5–N(l) 2.67", "H7–H(l) 2.83", "Si4–H(l) 2.99"], "structure_Å": "Si1 0.00 0.00 1.13; H2 0.44 0.24 2.55; H3 -1.55 -0.65 1.66; Si4 -1.41 2.54 1.13; H5 -1.51 4.30 0.81; H6 -0.99 2.81 2.55; H7 -2.98 1.93 1.66; Ru(s) -0.57 1.41 -0.72; Ru(s) 0.72 -1.03 -0.82; Ru(s) -1.96 -0.87 -0.01; Ru(s) -1.91 3.86 -0.77; Ru(s) -3.29 1.54 0.00; N(l) -3.06 6.40 1.38; H(l) -5.80 1.80 1.80; H(l) 0.39 4.84 1.77"}, "notes": ["Some of the clean face's values are from a cell of another width."], "doubts": ["Some of these results are doubtful; see the notes after them."], "notes_on_the_results": {"doubts": ["In rev-vdW-DF2 1 of 4 starts of SiH3SiH2* didn't stay as they were. The lowest of those became SiH2SiH2* + H*, 0.16 eV below the given state, which may be short-lived.", "In rev-vdW-DF2 1 of 2 starts of SiH3SiH2* on the clean face didn't stay as they were. The lowest of those became SiH2SiH* + 2 H*, 0.71 eV below the given state, which may be short-lived."]}, "run_times": ["a search for a fragment's layers with the learned potential PET-MAD (220 atoms): 7,335 s on 16 vCPUs (AMD EPYC).", "anneals by molecular dynamics, and relaxations with a learned potential, and not DFT (160 atoms): 135 s on one shared H100.", "relaxations with a learned potential, and not DFT, 2 runs (160 to 167 atoms): 2 to 3 s each on one shared H100.", "rev-vdW-DF2 relaxation of a slab in our DFT code, 8 runs (160 to 167 atoms): 756 to 1,167 s each on 16 vCPUs (AMD EPYC, Intel Xeon).", "rev-vdW-DF2 single point on a slab in our DFT code, with a search for lower electronic states, 3 runs (160 to 167 atoms): 194 to 2,563 s each on 16 vCPUs (AMD EPYC, Intel Xeon).", "a search for a fragment's poses with the learned potential PET-MAD (107 atoms): 365 s on 16 vCPUs (AMD EPYC).", "a search for a fragment's poses among spectators with the learned potential PET-MAD (167 atoms): 889 s on 16 vCPUs (AMD EPYC).", "r²SCAN+rVV10 single point on a slab in our DFT code, with a search for lower electronic states, 2 runs (160 to 167 atoms): 316 to 373 s each on 16 vCPUs (AMD EPYC).", "optB88-vdW single point on a slab in our DFT code, with a search for lower electronic states, 2 runs (160 to 167 atoms): 80 to 99 s each on 16 vCPUs (AMD EPYC).", "RPBE single point on a slab in our DFT code, with a search for lower electronic states, 2 runs (160 to 167 atoms): 51 to 64 s each on 16 vCPUs (AMD EPYC).", "rev-vdW-DF2 force constants of an adsorbate by finite differences in our DFT code, 2 runs (167 atoms): 588 to 925 s each on 16 vCPUs (AMD EPYC)."]}